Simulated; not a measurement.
{"fragment": "Cl", "formula": "Cl", "covered_by": "CH3CH(CH2)CH3*, 5 in the cell, or 3.4 a nm²", "abbreviations": {"CH3CH(CH2)CH3": "isobutyl, C4H9"}, "face": "θ-CuAl₂(001)", "about": "Part of a network of reactions for the thermal atomic layer deposition of CuAl2 on itself. The slab was cut from the crystal at rev-vdW-DF2's lattice (a = 6.044, c = 4.870 Å), and is 7.1 Å thick, with its lowest 55% of atoms held and Al outermost. In rev-vdW-DF2 it had the lowest surface energy of 29 endings of 9 low-index faces that aren't polar, each in its smallest cell, at chemical potentials midway between those of the film's equilibria with its two neighbouring solids. In rev-vdW-DF2's tests of this slab with Cl, CO and an adatom, a finer k-mesh than the energies' moved an energy of adsorption by up to 0.07 eV (5.8%), a wider cell (where the site was the same) by 0.02 eV (1.8%), and more held layers by 0.10 eV (8.0%), where the percentages are of those energies' mean size. The film is taken to be this form of the crystal, though it may grow in another, or be amorphous.", "method": "Plane-wave PAW DFT in our DFT code. rev-vdW-DF2 made the structures and vibrations, from starts that learned potentials proposed, and r²SCAN+rVV10, optB88-vdW and RPBE are single points on those structures. optB88-vdW is close kin to rev-vdW-DF2, so their agreement shows little. RPBE has no dispersion, so it binds large fragments too weakly, to the slab and to each other. A star marks what is adsorbed. Energies are electronic, with no zero-point energy unless they say so. PET-MAD ran with D3 dispersion. The slab is Al64Cu24, with its lowest 48 atoms held, in a cell of 1.46 nm² by 25 Å, with a dipole correction. Its k-mesh is 3×3 for structures and 3×3 for energies, which are extrapolated from a Gaussian smearing of 0.2 eV. Each energy had a search for lower electronic states. rev-vdW-DF2's also tested for a magnet, and the other methods have spin only where it found one. In a bond or a structure the slab's atoms are marked (s) and the layer's (l), and z is from the slab's highest atom under the layer alone. Atoms count as bonded within 1.22 times the sum of their covalent radii plus 0.1 Å, and hollows of different stacking aren't told apart. Wavenumbers are with the slab held still, so by the reduced mass the stretch of a bond to one of its atoms is too low, by up to about half where that atom is much the lighter. The layer is held still too, so the stretch of a heavy atom's bond to one of its light atoms can be several times too low. The layer's copies are spectators, and whatever the equation names is added to them. Every structure has that same count, which stay whole on the slab but are arranged anew, and its energy is taken against the layer alone, as its own search arranged it, which needn't be the lowest way. What is added can squeeze the spectators into the rest of a small cell, which can cost more than on a wide face at this coverage. Only a metal atom that is added, bare or in a complex, may bond to spectators, and not if one of its ligands is their like. Any other bond to one counts as another species, and so as another step. Whether such a layer would form, or last at a process's temperature, isn't tested here.", "the_layer_alone_in_rev-vdW-DF2": {"copies_by_their_bonds": {"C to 1 Al": 5}, "it_rebuilds_the_face": "It moves atoms of the slab by up to about 1.0 Å."}, "known_errors": ["Against 9 binding energies of H, O and small molecules on Ru, Rh and Ir, derived from measurements, the mean absolute error was 0.33 eV (29% of the mean size) in rev-vdW-DF2, 0.49 (43%) in r²SCAN+rVV10, 0.33 (29%) in optB88-vdW and 0.29 (25%) in RPBE. In rev-vdW-DF2, all of them were too strong. RPBE's error is mostly that of NH₃ and two alkanes, which it binds too weakly or not at all. In rev-vdW-DF2, 7 differences between them of over 0.2 eV (0.61 on average) were 25% off, and 100% had the right sign. So rev-vdW-DF2 missed our pass mark (0.2 eV and 25%, with differences under 50% off and 85% right in sign). Trends between faces are barely tested. No measured case had a halogen, a precursor or a large ligand, or was on Mo or a compound.", "That check is of clean faces. Among spectators only two values were checked, water's binding among O on Ru and CO's barrier to burning among O on Rh (with 0.44 of a layer, against the measured 0.5), and the mean absolute error was 0.18 eV (20% of the mean size) in rev-vdW-DF2, 0.33 (37%) in r²SCAN+rVV10, 0.18 (21%) in optB88-vdW and 0.27 (30%) in RPBE. These are too few for a pass.", "A lower arrangement may exist. A fragment that is no step's reactant has seldom had such a start.", "Of 161 random states and tops on covered faces, a search twice as long from another seed found one lower by over 0.1 eV for 29 (18%), by 1.12 eV at most, and only a higher one for 25. It found one for 1 of the 2 that had none.", "In 14 random cases with no spin in the narrower cells, VASP's r²SCAN+rVV10 gave the saddles' heights over their two ends within 0.008 eV of this program's on average (1.0% of their mean size), and 0.04 eV at worst."], "search": "The learned potential PET-MAD relaxed 120 starts, and then 64 changes to the lowest. Another learned potential relaxed the lowest again. DFT relaxed 5 of the proposed structures.", "reaction": "Cl(g) → Cl*", "its_energy_eV": {"covered": {"rev-vdW-DF2": -3.89, "r²SCAN+rVV10": -3.9, "optB88-vdW": -3.94, "RPBE": -3.17, "range": "0.77 eV, 21% of their mean size (0.05 eV without RPBE)", "signs": "agree"}, "clean": {"rev-vdW-DF2": -3.9, "r²SCAN+rVV10": -3.91, "optB88-vdW": -3.94, "RPBE": -3.58}}, "rise_from_the_clean_face_eV": {"rev-vdW-DF2": 0.01, "r²SCAN+rVV10": 0.01, "optB88-vdW": -0.01, "RPBE": 0.41, "range": "0.42 eV, 382% of their mean size (0.02 eV without RPBE)", "signs": "too near zero to tell"}, "in_rev-vdW-DF2": {"bonded": "Cl to 1 Al", "bonded_on_the_clean_face": "Cl to 1 Al", "bonds_to_the_slab_Å": {"Cl1–Al(s)": [2.21]}, "bader_charge_e": -0.82, "work_function_eV": {"the_layer_alone": 4.15, "with_it": 4.31}, "to_the_nearest_spectators_Å": ["Cl1–H(l) 2.77", "Cl1–H(l) 2.82", "Cl1–H(l) 3.50"], "structure_Å": "Cl1 0.00 0.00 1.95; Al(s) -0.17 -0.64 -0.16; H(l) -1.41 -2.38 2.09; H(l) -2.74 0.49 2.41; H(l) 3.05 0.86 3.44"}, "notes_on_the_results": {"doubts": ["Cl*, with the layer, moves an atom of the slab by about 0.87 Å, so it doesn't simply lie on the face as that was cut."]}, "run_times": ["a search for a fragment's layers with the learned potential PET-MAD (218 atoms): 6,334 s on 16 vCPUs (AMD EPYC).", "anneals by molecular dynamics, and relaxations with a learned potential, and not DFT (153 atoms): 160 s on one shared H100.", "relaxations with a learned potential, and not DFT, 2 runs (153 to 154 atoms): 2 s each on one shared H100.", "rev-vdW-DF2 relaxation of a slab in our DFT code, 10 runs (153 to 154 atoms): 159 to 1,371 s each on 16 vCPUs (AMD EPYC, Intel Xeon).", "rev-vdW-DF2 single point on a slab in our DFT code, with a search for lower electronic states, 4 runs (153 to 154 atoms): 48 to 551 s each on 16 vCPUs (AMD EPYC, Intel Xeon).", "a search for a fragment's poses with the learned potential PET-MAD (89 atoms): 58 s on 16 vCPUs (AMD EPYC).", "a search for a fragment's poses among spectators with the learned potential PET-MAD (154 atoms): 1,943 s on 16 vCPUs (Intel Xeon).", "r²SCAN+rVV10 single point on a slab in our DFT code, with a search for lower electronic states, 2 runs (153 to 154 atoms): 182 to 188 s each on 16 vCPUs (AMD EPYC).", "optB88-vdW single point on a slab in our DFT code, with a search for lower electronic states, 2 runs (153 to 154 atoms): 60 to 128 s each on 16 vCPUs (AMD EPYC, Intel Xeon).", "RPBE single point on a slab in our DFT code, with a search for lower electronic states, 2 runs (153 to 154 atoms): 37 to 131 s each on 16 vCPUs (AMD EPYC, Intel Xeon).", "rev-vdW-DF2 force constants of an adsorbate by finite differences in our DFT code (154 atoms): 646 s on 16 vCPUs (Intel Xeon)."]}